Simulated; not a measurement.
{"formula": "Y", "space_group": "P6_3/mmc", "property": "sound speeds, the Debye temperature, and rough estimates of the thermal conductivity", "method": {"name": "Christoffel's equation for sound, starting from the crystal as relaxed in revPBE+D3", "program": "dft", "run_in": "revPBE+D3", "by_quantity": ["Debye temperature, longitudinal speed of sound, transverse speed of sound: revPBE+D3, from the elastic constants"], "in_general": "The elastic constants, from strained cells in the ground state's own method, give the speeds and the Debye temperature. Cahill's model gives the conductivity of a glass, and Slack's formula a rough one for the crystal, with no scattering calculated and the anharmonicity guessed from Poisson's ratio. In our test on 51 measured crystals, with r²SCAN's elastic constants, Slack's was typically off by a factor of 2.6, either way. The ground state's own program gives the stresses. Our own scripts fit the elastic constants to them, and apply the published formulas."}, "values": {"longitudinal_sound_speed_of_a_polycrystal_in_km/s": 4.07, "shear_sound_speed_of_a_polycrystal_in_km/s": 2.42, "Debye_mean_of_the_sound_speeds_in_km/s": 2.68, "highest_sound_speed_in_any_direction_in_km/s": 4.26, "lowest_sound_speed_in_any_direction_in_km/s": 2.37, "acoustic_impedance_of_a_polycrystal_in_MRayl": 19.2, "Debye_temperature_from_the_elastic_constants_in_K": 253, "least_lattice_thermal_conductivity_at_300_K_by_Cahill's_model_in_W/(m_K)": 0.48, "lattice_thermal_conductivity_at_300_K_by_Slack's_formula_in_W/(m_K)": null}, "structure": {"cell": {"a": 3.598, "c": 5.586}, "sites": [["Y", "2c", "1/3", "2/3", 0.25]], "relaxed_in": "revPBE+D3", "starting_structure": "a measured one from the Crystallography Open Database"}, "notes_on_the_results": {"notes": ["Sound, from the elastic constants by the DFT code's revPBE+D3: in a polycrystal 4.07 km/s lengthwise and 2.42 in shear, from a bulk modulus of 41.5 GPa, a shear modulus of 27.6 GPa and a density of 4.71 g/cm³. Its acoustic impedance is 19.2 MRayl.", "The three waves' speeds in km/s are 4.06, 2.39 and 2.37 along a; 4.26, 2.37 and 2.37 along c. Over all directions they range from 2.37 to 4.26.", "Debye temperature: 253 K, from a mean speed of 2.68 km/s, which is over the single crystal's directions and weights the slowest waves most.", "Cahill's model gives 0.48 W/(m K) at 300 K for the conductivity that its lattice would have as a glass, which is roughly the least that it could have.", "In revPBE+D3 it is a metal, whose electrons carry and scatter heat, so Slack's estimate is left out."]}, "run_times": {"this_calculation": ["revPBE+D3 relaxation in a fixed cell for the elastic constants, 2 runs (2 atoms, 7,935 k-points, 1 step): 6 to 7 s each on 4 vCPUs (Intel Xeon).", "revPBE+D3 relaxation in a fixed cell for the elastic constants, 2 runs (2 atoms, 7,935 k-points, 3 steps): 17 to 27 s each on 16 vCPUs (Intel Xeon).", "Together these used 13 vCPU-minutes."]}}